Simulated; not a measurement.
{"formula": "CaCrO4", "space_group": "I4_1/amd", "property": "Raman spectrum", "method": {"name": "harmonic modes at Γ, from force constants, Born charges and Raman tensors by perturbation theory in r²SCAN, with Placzek's formula for a powder's areas at 532 nm and 300 K, off resonance", "program": "The DFT code, with our own scripts for the modes, their symmetries and their areas", "known_error": "In our tests on 40 insulators, half of 110 measured Raman lines were met within 1.4%, and nine in ten within 7%; the line of largest area was the one that is measured strongest in 8 of 10 crystals (whose spectra we took from memory), and no efficiency was set against a measured one."}, "notes": ["Strongest means of largest area. Widths aren't calculated, and a narrow line may stand taller.", "Only a few kinds of bond are examined in naming a mode's motion, so it may also stretch others.", "The remaining notes are on the crystal's structure and ground state.", "In a chromate or an alkali metal's vanadate, the gap in r²SCAN can be too wide, as four were by 15 to 23% in our tests."], "caution": "Some of these results are doubtful; see the notes after them.", "values": {"lines_allowed_by_symmetry": 12, "strongest_line_cm-1": 938, "strongest_line_percent_of_area": 37, "strongest_line_efficiency_1e-9_per_cm_per_sr": 390, "total_efficiency_1e-9_per_cm_per_sr": 1000, "lines": [{"frequency_cm-1": 115, "symmetry": "Eg", "area_percent_of_strongest": 2, "kinetic_energy_and_motion": "O 60%, Cr 32%; shifts CrO₄ groups"}, {"frequency_cm-1": 154, "symmetry": "Eg", "area_percent_of_strongest": "<1", "kinetic_energy_and_motion": "O 60%, Ca 34%; turns CrO₄ groups"}, {"frequency_cm-1": 154, "symmetry": "B1g", "area_percent_of_strongest": 2, "kinetic_energy_and_motion": "Ca 36%, Cr 32%, O 32%; shifts CrO₄ groups"}, {"frequency_cm-1": 236, "symmetry": "Eg", "area_percent_of_strongest": 10, "kinetic_energy_and_motion": "Ca 58%, O 30%"}, {"frequency_cm-1": 238, "symmetry": "B1g", "area_percent_of_strongest": 2, "kinetic_energy_and_motion": "Ca 64%, O 23%"}, {"frequency_cm-1": 316, "symmetry": "B2g", "area_percent_of_strongest": 22, "kinetic_energy_and_motion": "O 100%; bends CrO₄ groups"}, {"frequency_cm-1": 389, "symmetry": "A1g", "area_percent_of_strongest": 39, "kinetic_energy_and_motion": "O 100%; bends CrO₄ groups"}, {"frequency_cm-1": 397, "symmetry": "Eg", "area_percent_of_strongest": 18, "kinetic_energy_and_motion": "O 82%, Cr 18%; bends CrO₄ groups"}, {"frequency_cm-1": 479, "symmetry": "B1g", "area_percent_of_strongest": 14, "kinetic_energy_and_motion": "O 80%, Cr 20%; bends CrO₄ groups"}, {"frequency_cm-1": 916, "symmetry": "B1g", "area_percent_of_strongest": 23, "kinetic_energy_and_motion": "O 65%, Cr 34%; stretches Cr–O antisymmetrically"}, {"frequency_cm-1": 938, "symmetry": "A1g", "area_percent_of_strongest": 100, "kinetic_energy_and_motion": "O 100%; stretches Cr–O symmetrically"}, {"frequency_cm-1": 944, "symmetry": "Eg", "area_percent_of_strongest": 36, "kinetic_energy_and_motion": "O 68%, Cr 32%; stretches Cr–O antisymmetrically"}], "optical_modes_by_where_symmetry_allows_them": {"Raman": "2A1g + 4B1g + B2g + 5Eg", "infrared": "3A2u + 4Eu", "neither Raman nor infrared": "A1u + A2g + B1u + 2B2u"}, "mean_electronic_permittivity": 3.41}, "structure": {"origin_choice": 2, "cell": {"a": 7.23, "c": 6.254}, "sites": [["Ca", "4a", 0, 0.75, 0.125], ["Cr", "4b", 0, 0.25, 0.375], ["O", "16h", 0, 0.0702, 0.2154]], "relaxed_in": "r²SCAN", "starting_structure": "a measured one from the Crystallography Open Database"}, "ground_state": {"method": "r²SCAN", "program": "dft", "energy_above_hull_meV_per_atom": 0, "magnetic_order": "none"}, "notes_on_the_results": {"notes": ["In the vibration at 938 cm⁻¹, with the largest move of an atom taken as 0.1 Å, the first-order changes of length include +0.10 Å for Cr–O (1.64 Å long) and −0.09 to −0.01 Å for Ca–O (2.38 to 2.49 Å long, and changing most at 2.38).", "With a least direct gap of only 2.60 eV in r²SCAN, the Raman strengths are rough, and in our test a gap of 1.2 eV gave ZnO the wrong strongest line. They grow fast as a gap narrows, so any error in the gap shows in them, and a laser of 2.33 eV that is near the real gap, or above it, gives other strengths, by resonance.", "A separate calculation of its harmonic spectrum, by frozen waves, found no imaginary mode at its own wavevectors."]}, "run_times": {"this_property": ["r²SCAN DFPT Γ-point phonons, permittivity and Born charges with their ground state (12 atoms, 5×5×5 k-mesh, further k-points of its own for the field's response): 21 s on 16 vCPUs (AMD EPYC).", "r²SCAN DFPT Raman tensors and χ⁽²⁾ with their ground state (12 atoms, 4×4×4 k-mesh, further k-points of its own for the field's response): 24 s on 16 vCPUs (AMD EPYC).", "Together these used 12 vCPU-minutes."]}}